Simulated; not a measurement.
{"formula": "Sc5TiPd6", "space_group": "Immm", "property": "relaxed structure and formation energy", "method": {"name": "r²SCAN", "program": "dft", "known_error": "On alloys and other crystals with few anions or none in our tests, it missed measured formation enthalpies by 0.05 eV per atom and volumes by 1.5% on average. Its competing phases and elements may have used any of our builds. Put on one zero, their energies agreed within 0.13 meV per atom in nine of ten, but about one magnetic run in fifty ended in another state."}, "notes": ["A learned potential took the relaxation's first steps, and DFT finished it. No distortion of lower symmetry was looked for, except any that an order of spins or orbitals brings, so the crystal may be unstable against one.", "The hull is built from a list of measured and predicted phases of these elements, in the same method. Most of those were relaxed by a learned potential and then loosely by DFT, which in a few left the potential's cell as it was.", "In our tests the cohesive energies of 22 transition metals missed by 0.4 eV per atom on average, and a compound carries its elements' errors in proportion.", "The states at the Fermi level are averaged over about 0.1 eV.", "A label such as Sc1 counts that element's sites, in the structure's order.", "The formation energy is relative to hcp Sc (ferromagnetic in r²SCAN, unlike the real metal; the moments lower that metal by about 40 meV per Sc atom), ω-Ti (lower in r²SCAN than its usual form) and fcc Pd (ferromagnetic in r²SCAN, unlike the real metal; the moments lower that metal by about 10 meV per Pd atom).", "Our list of phases has no other structure of this formula, so none was compared."], "structure": {"cell": {"a": 4.618, "b": 6.567, "c": 13.898}, "sites": [["Sc", "2a", 0, 0, 0], ["Sc", "4i", 0, 0, 0.3309], ["Sc", "4j", 0.5, 0, 0.1656], ["Ti", "2d", 0.5, 0, 0.5], ["Pd", "4h", 0, 0.2319, 0.5], ["Pd", "8l", 0, 0.2603, 0.1582]], "relaxed_in": "r²SCAN", "before_relaxation": {"source": "a calculated one from the Alexandria database", "space_group": "Immm", "cell": {"a": 4.65, "b": 6.588, "c": 13.97}, "sites": [["Sc", "2a", 0, 0, 0], ["Sc", "4i", 0, 0, 0.3315], ["Sc", "4j", 0.5, 0, 0.166], ["Ti", "2d", 0.5, 0, 0.5], ["Pd", "4h", 0, 0.2341, 0.5], ["Pd", "8l", 0, 0.2584, 0.1596]]}}, "values": {"formation_energy_eV_per_atom": -0.825, "energy_above_hull_meV_per_atom": 29, "cohesive_energy_eV_per_atom": 4.94, "band_gap_eV": 0.0, "states_at_fermi_level_per_eV_per_atom": 0.76, "unenhanced_sommerfeld_coefficient_mJ_per_K2_per_mol_of_atoms": 1.79, "density_g_per_cm3": 7.18, "volume_Å3_per_atom": 17.56, "magnetic_order": "none", "dimensions_of_bonding": 3, "is_polar": false, "nearest_neighbours_Å": {"Ti–Pd": 2.7, "Sc–Pd": 2.79}, "neighbours": {"Sc1": "8 Pd (4 at 2.79 and 4 at 2.90 Å), 4 Sc at 3.26 Å and 2 Ti at 3.28 Å", "Sc2": "8 Pd (6 at 2.80 and 2 at 2.95 Å), 4 Sc (2 at 3.26 and 2 at 3.28 Å) and 2 Ti at 3.29 Å", "Sc3": "8 Pd (4 at 2.87, 2 at 2.90 and 2 at 2.91 Å) and 6 Sc (4 at 3.26 and 2 at 3.28 Å)", "Ti": "8 Pd (4 at 2.70 and 4 at 2.77 Å) and 6 Sc (2 at 3.28 and 4 at 3.29 Å)", "Pd1": "2 Ti at 2.77 Å, 6 Sc (2 at 2.80 and 4 at 2.90 Å) and 5 Pd (1 at 3.05 and 4 at 3.19 Å)", "Pd2": "1 Ti at 2.70 Å, 7 Sc at 2.79 to 2.95 Å and 3 Pd (1 at 3.15 and 2 at 3.19 Å)"}, "lowest_mixture_of_other_formulas": [{"formula": "ScPd", "space_group": "Pm-3m", "share_of_atoms": 0.583, "formation_energy_eV_per_atom": -0.908, "structure_is_from": "the Materials Project"}, {"formula": "Sc3Pd4", "space_group": "R-3", "share_of_atoms": 0.292, "formation_energy_eV_per_atom": -0.918, "structure_is_by_analogy": true}, {"formula": "Ti2Pd", "space_group": "I4/mmm", "share_of_atoms": 0.125, "formation_energy_eV_per_atom": -0.453, "structure_is_from": "the Materials Project"}], "energy_above_that_mixture_meV_per_atom": 29}, "notes_on_the_results": {"notes": ["No lower state came from starting with parallel or opposed spins."]}, "run_times": {"relaxation_and_ground_state": ["The learned potential PET-MAD, first guess at the structure, which DFT may not use (12 atoms): 18 s on 4 vCPUs (AMD EPYC).", "r²SCAN single point, 7 runs (12 atoms): from 12 s (144 k-points, light settings) to 24 s (144 k-points, spin-polarised, light settings) on 4 vCPUs (AMD EPYC), summing to 2.1 min.", "r²SCAN single point, 5 runs: from 13 s (12 atoms, 432 k-points) to 36 s (24 atoms, 120 k-points, spin-polarised, light settings) on 16 vCPUs (AMD EPYC), summing to 2.0 min.", "r²SCAN relaxation, 2 runs (12 atoms): 17 s (200 k-points, 6 steps) and 23 s (432 k-points, 5 steps) on 16 vCPUs (AMD EPYC).", "r²SCAN single point with band energies (12 atoms, 192 k-points, bands at 175 k-points): 18 s on 16 vCPUs (AMD EPYC).", "Together these used 58 vCPU-minutes."]}}